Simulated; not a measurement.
{"formula": "Bi2GaO5", "space_group": "C2/c", "property": "electric field gradients and quadrupole couplings", "method": {"name": "r²SCAN", "program": "dft", "known_error": "In our tests on 74 crystals, 83 quadrupole couplings of various elements lay typically 10% from the measured ones, and within 25% four times in five, though small ones can be far off."}, "notes": ["The gradients are for atoms at rest. Vzz is the tensor's principal value of largest size. A coupling is the size of eQVzz/h, for the isotope's tabulated quadrupole moment Q (Stone, IAEA, INDC(NDS)-0833, 2021, and for Bi arXiv:2503.19488). A site's number counts its element's sites in the structure's order. The gradients are calculated with harder PAW data than usual, which can change the gradients at elements other than Bi by about a tenth.", "Spin–orbit coupling is left out, which can move the gradients at and beside Bi. In our tests it moved some heavy elements' by next to nothing, and Bi's in Bi₂Se₃ by over half.", "At Ga, O1, O2, O3, O4 and O5, a coarser mesh of k-points may change the gradient by up to a quarter, or by 0.04 × 10²¹ V/m² where it is small."], "caution": "Some of these results are doubtful; see the notes after them.", "values": {"sites": {"Bi1": {"Vzz_1e21_V_per_m2": -27.0, "asymmetry": 0.52, "Vzz_axis": "at 45° to its shortest bond (to O)", "isotope": "209Bi", "quadrupole_coupling_size_MHz": 276, "highest_NQR_line_MHz": 44.9}, "Bi2": {"Vzz_1e21_V_per_m2": -11.4, "asymmetry": 0.63, "Vzz_axis": "at 19° to its shortest bond (to O)", "isotope": "209Bi", "quadrupole_coupling_size_MHz": 117, "highest_NQR_line_MHz": 18.8}, "Ga": {"Vzz_1e21_V_per_m2": -2.49, "asymmetry": 0.47, "isotope": "69Ga", "quadrupole_coupling_size_MHz": 10.3, "highest_NQR_line_MHz": 5.34}, "O1": {"Vzz_1e21_V_per_m2": -7.98, "asymmetry": 0.67, "isotope": "17O", "quadrupole_coupling_size_MHz": 4.94, "highest_NQR_line_MHz": 1.38}, "O2": {"Vzz_1e21_V_per_m2": 6.38, "asymmetry": 0.99, "isotope": "17O", "quadrupole_coupling_size_MHz": 3.95, "highest_NQR_line_MHz": 1.05}, "O3": {"Vzz_1e21_V_per_m2": 9.04, "asymmetry": 0.53, "isotope": "17O", "quadrupole_coupling_size_MHz": 5.6, "highest_NQR_line_MHz": 1.6}, "O4": {"Vzz_1e21_V_per_m2": -8.73, "asymmetry": 0.48, "isotope": "17O", "quadrupole_coupling_size_MHz": 5.4, "highest_NQR_line_MHz": 1.55}, "O5": {"Vzz_1e21_V_per_m2": -10.2, "asymmetry": 0.93, "isotope": "17O", "quadrupole_coupling_size_MHz": 6.31, "highest_NQR_line_MHz": 1.69}}}, "structure": {"cell": {"a": 15.566, "b": 6.98, "c": 10.801, "beta": 122.36}, "sites": [["Bi", "8f", 0.0412, 0.2323, 0.4829], ["Bi", "8f", 0.1418, 0.3858, 0.8462], ["Ga", "8f", 0.1932, 0.1028, 0.3017], ["O", "8f", 0.0082, 0.3653, 0.88], ["O", "8f", 0.0942, 0.0259, 0.1156], ["O", "8f", 0.1335, 0.3068, 0.3359], ["O", "8f", 0.1861, 0.3561, 0.6849], ["O", "8f", 0.2128, 0.0905, 0.9326]], "relaxed_in": "r²SCAN", "starting_structure": "a calculated one from the Alexandria database"}, "ground_state": {"method": "r²SCAN", "program": "dft", "energy_above_hull_meV_per_atom": 87, "magnetic_order": "none"}, "notes_on_the_results": {"notes": ["By Löwdin's projections, Bi1's p orbital along the axis of Vzz holds 0.60 electrons, and the two across it 0.49 each on average; Bi2's p orbital along the axis of Vzz holds 0.54 electrons, and the two across it 0.52 each on average. These counts move charge from anions to cations, so they compare only between sites with like neighbours, and to about 0.03 electron. In our tests an imbalance of under 0.2 electron followed the gradient poorly.", "Where the asymmetry is near 1, Vzz's sign and axis say little.", "The remaining notes are on the crystal's structure and ground state.", "The ground state's Fermi level lies about 0.7 eV below a gap of about 2.3 eV, with 4 holes between them for every 32 atoms.", "By the formula's charges, its Bi has a partly filled s shell, so in the real crystal those ions may split into two valences and open a gap. In our tests BaBiO₃, SrBiO₃ and BiO₂ were metals with one Bi site, but had gaps in lower forms with two."]}, "run_times": {"this_property": ["r²SCAN single point with electric field gradients, 2 runs (32 atoms, 800 eV cutoff): 70 s (120 k-points) and 96 s (200 k-points) on 16 vCPUs (AMD EPYC).", "r²SCAN single point (32 atoms, 192 k-points): 39 s on 16 vCPUs (AMD EPYC).", "Together these used 55 vCPU-minutes."]}}